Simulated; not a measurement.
{"formula": "La4Ge3", "space_group": "I-43d", "property": "surface energy and work function", "of": {"face": "(2 1 1)", "terminations": ["half a plane of La, with La at 0.50 Å and Ge at 0.98 Å beneath it as cut", "half a plane of La, with La at 0.41 Å and Ge at 1.41 Å beneath it as cut"]}, "method": {"name": "r²SCAN on a slab", "program": "dft", "known_error": "In our r²SCAN tests, work functions were 0.2 eV too low on average and up to 0.7 (37 faces of 16 crystals), and five elements' mean surface energies within 21% of measurement; compounds' are untested."}, "notes": ["The surface stress is rough: in our test on one face of a metal, it went from 0.8 to 1.9 N/m with the mesh and the thickness.", "The cut leaves half of one plane on each side, and a face that ends in a whole plane can have very different values.", "The cut breaks 18.5 La–Ge (3.08 to 3.44 Å) and 8.3 La–La (3.68 Å) bonds per nm², for the two new faces together.", "The slab's two sides differ, so its energy and stress are their means, and any pair of numbers is in the order of the terminations.", "The slab is bare and stoichiometric. A learned potential (PET-OMat) chose its cut and starting positions, from which r²SCAN relaxed it, with its middle held. A reconstruction may have been missed, and no other thickness was tried."], "caution": "The crystal's structure or ground state is in some doubt; see the notes after the results.", "values": {"mean_surface_energy_J_per_m2": 1.01, "work_function_eV": [2.59, 2.19], "mean_tensile_surface_stress_averaged_over_directions_N_per_m": 0.7, "outer_atoms_move_out_from_slab_middle_A": [{"La": -0.24}, {"La": -0.4}]}, "structure": {"cell": {"a": 9.397}, "sites": [["La", "16c", 0.0656, 0.0656, 0.0656], ["Ge", "12a", 0.375, 0, 0.25]], "relaxed_in": "r²SCAN", "starting_structure": "a calculated one from the Open Quantum Materials Database", "slab": {"atoms": 42, "thickness_A": 11.5, "surface_cell": {"a": 8.14, "b": 13.29, "gamma": 90.0}}}, "ground_state": {"method": "r²SCAN", "program": "dft", "energy_above_hull_meV_per_atom": 0, "magnetic_order": "none"}, "notes_on_the_results": {"notes": ["Another cut of this face gives 0.98 J/m², as the mean of its two sides.", "The remaining notes are on the crystal's structure and ground state.", "The ground state's bands, in r²SCAN, touch or overlap only slightly, and that functional can close a real gap."]}, "run_times": {"this_property": ["The learned potential PET-OMat, first guess at the structure, which DFT may not use (14 atoms): 10 s on 4 vCPUs (AMD EPYC).", "The learned potential PET-OMat, screening and relaxations of candidate slabs, 3 runs (at most 112 atoms): from 61 s (1 face) to 2.6 min (8 faces) on 16 vCPUs, summing to 5.6 min.", "r²SCAN relaxation in a fixed cell, 7 runs (cell with vacuum): from 1.8 min (42 atoms, 15 k-points, 5 steps) to 5.0 min (56 atoms, 15 k-points, 5 steps) on 16 vCPUs (AMD EPYC), summing to 19 min.", "r²SCAN single point, 9 runs: from 1.9 min (42 atoms, 36 k-points, cell with vacuum) to 4.7 min (56 atoms, 28 k-points, cell with vacuum) on 16 vCPUs (AMD EPYC), summing to 25 min.", "r²SCAN single point, 2 runs (14 atoms): 3.0 min (490 k-points) and 3.3 min (504 k-points) on 4 vCPUs (AMD EPYC).", "Together these used 13 vCPU-hours.", "These runs were for 7 cuts of its faces together."]}}